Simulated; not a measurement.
{"formula": "InSbF4", "space_group": "P2_1/c", "property": "electric field gradients and quadrupole couplings", "method": {"name": "r²SCAN+rVV10", "program": "dft", "known_error": "In our tests on 74 crystals, 83 quadrupole couplings of various elements lay typically 10% from the measured ones, and within 25% four times in five, though small ones can be far off."}, "notes": ["The gradients are for atoms at rest. Vzz is the tensor's principal value of largest size. A coupling is the size of eQVzz/h, for the isotope's tabulated quadrupole moment Q (Stone, IAEA, INDC(NDS)-0833, 2021). A site's number counts its element's sites in the structure's order.", "Spin–orbit coupling is left out, which can move the gradients at and beside In and Sb. In our tests it moved some heavy elements' by next to nothing, and Bi's in Bi₂Se₃ by over half.", "The remaining notes are on the crystal's structure and ground state.", "The gap of a halide in r²SCAN+rVV10 is typically 25 to 35% too narrow, by our tests."], "caution": "Some of these results are doubtful; see the notes after them.", "values": {"sites": {"In": {"Vzz_1e21_V_per_m2": -5.19, "asymmetry": 0.97, "isotope": "115In", "quadrupole_coupling_size_MHz": 96.8, "highest_NQR_line_MHz": 14.8}, "Sb": {"Vzz_1e21_V_per_m2": -34.4, "asymmetry": 0.11, "Vzz_axis": "at 36° to its shortest bond (to F)", "isotope": "121Sb", "quadrupole_coupling_size_MHz": 451, "highest_NQR_line_MHz": 135}, "F1": {"Vzz_1e21_V_per_m2": 9.59, "asymmetry": 0.29}, "F2": {"Vzz_1e21_V_per_m2": 10.7, "asymmetry": 0.12}, "F3": {"Vzz_1e21_V_per_m2": 12.8, "asymmetry": 0.06}, "F4": {"Vzz_1e21_V_per_m2": -6.07, "asymmetry": 0.68}}}, "structure": {"cell": {"a": 7.058, "b": 6.938, "c": 8.638, "beta": 97.13}, "sites": [["In", "4e", 0.1183, 0.19, 0.4168], ["Sb", "4e", 0.3941, 0.6783, 0.3119], ["F", "4e", 0.113, 0.6173, 0.3154], ["F", "4e", 0.285, 0.5589, 0.7619], ["F", "4e", 0.3375, 0.6277, 0.0886], ["F", "4e", 0.3691, 0.1673, 0.7876]], "relaxed_in": "r²SCAN+rVV10", "starting_structure": "a guess, made by putting other elements into another crystal's structure, and relaxing or resizing it with learned potentials"}, "ground_state": {"method": "r²SCAN+rVV10", "program": "dft", "energy_above_hull_meV_per_atom": 171, "magnetic_order": "none"}, "notes_on_the_results": {"notes": ["Among the atoms of Sb, Vzz lies along 2 different directions.", "By Löwdin's projections, Sb's p orbital along the axis of Vzz holds 0.68 electrons, and the two across it 0.43 each on average. These counts move charge from anions to cations, so they compare only between sites with like neighbours, and to about 0.03 electron. In our tests such counts followed large changes of a gradient, but not always those of about 10%.", "Where the asymmetry is near 1, Vzz's sign and axis say little."]}, "run_times": {"this_property": ["r²SCAN+rVV10 single point with electric field gradients (24 atoms, 112 k-points): 14 s on 16 vCPUs (Intel Xeon).", "r²SCAN+rVV10 single point (24 atoms, 112 k-points): 20 s on 16 vCPUs (AMD EPYC).", "Together these used 9.1 vCPU-minutes."]}}